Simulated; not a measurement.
{"formula": "Y2GaSn", "space_group": "Amm2", "property": "Mössbauer parameters", "of": {"nucleus": "119Sn"}, "method": {"name": "r²SCAN", "program": "dft", "known_error": "In our tests its isomer shifts missed 27 measured ones by 0.12 mm/s on average, and its splittings were typically a quarter off, and too large for tin(II)."}, "notes": ["The parameters are for atoms at rest. Velocities are for the γ ray of 23.87 keV. The splitting has the sign of eQVzz, for the excited level's tabulated quadrupole moment Q of −132 mb (Stone, IAEA, INDC(NDS)-0833, 2021).", "The isomer shift is against CaSnO₃ or SnO₂, from the density at the nucleus by a straight line that is fitted to the measured shifts of 27 sites. How well it ranks similar crystals hasn't been tested.", "Spin–orbit coupling is left out, which can move the gradients at and beside Sn. In our tests it moved some heavy elements' by next to nothing, and Bi's in Bi₂Se₃ by over half."], "structure": {"cell": {"a": 4.145, "b": 4.467, "c": 11.115}, "sites": [["Y", "2a", 0, 0, 0], ["Y", "2b", 0.5, 0, 0.2783], ["Ga", "2a", 0, 0, 0.7294], ["Sn", "2b", 0.5, 0, 0.5631]], "relaxed_in": "r²SCAN", "starting_structure": "a calculated one from the Open Quantum Materials Database"}, "values": {"sites": {"Sn": {"isomer_shift_mm_per_s": 1.78, "quadrupole_splitting_mm_per_s": 0.81, "Vzz_1e21_V_per_m2": -9.6, "asymmetry": 0.34, "Vzz_axis": "along b"}}}, "ground_state": {"method": "r²SCAN", "program": "dft", "energy_above_hull_meV_per_atom": 12, "magnetic_order": "none"}, "notes_on_the_results": {"notes": ["By Löwdin's projections, Sn's valence shell holds 1.26 s and 3.10 p electrons, of which the p orbital along the axis of Vzz holds 1.14 electrons, and the two across it 0.98 each on average. These counts move charge from anions to cations, so they compare only between sites with like neighbours, and to about 0.03 electron. In our tests an imbalance of under 0.2 electron followed the gradient poorly. In a few test crystals an s electron was worth about +3.6 mm/s of shift, and a p electron −0.4."]}, "run_times": {"this_property": ["r²SCAN single point with electric field gradients, 2 runs (4 atoms): 20 s (3,960 k-points) and 43 s (10,240 k-points) on 16 vCPUs (AMD EPYC).", "r²SCAN single point (4 atoms, 2,048 k-points): 48 s on 4 vCPUs (AMD EPYC).", "Together these used 20 vCPU-minutes."]}}